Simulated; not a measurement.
{"formula": "SrAl4O7", "space_group": "C2/c", "property": "surface energy and band edges", "of": {"face": "(1 1 0)", "termination": "AlO, with O at 0.38 Å beneath it as cut"}, "method": {"name": "r²SCAN on a slab, with HSE06 for the band edges that are marked so", "program": "dft", "known_error": "In our tests on ten faces, ionisation energies were on average 0.4 eV off in HSE06 and 0.8 in r²SCAN, and up to 1.1 and 1.7 too low (MgO), and seven faces' affinities 0.3 and 0.4 eV off on average, and up to 0.9 and 1.2; the surface energy is untested."}, "notes": ["The band edges are the crystal's own, and leave out the face's states in the gap.", "The cut breaks 9.3 Sr–O (2.56 to 2.81 Å) and 4.7 Al–O (1.73 Å) bonds per nm², for the two new faces together.", "The slab is bare and stoichiometric. A learned potential (PET-OMat) chose its cut and starting positions, from which r²SCAN relaxed it, with its middle held. A reconstruction may have been missed.", "The remaining notes are on the crystal's structure and ground state.", "The gap in r²SCAN is typically 20 to 30% too narrow, by our tests."], "structure": {"cell": {"a": 13.058, "b": 9.03, "c": 5.549, "beta": 106.17}, "sites": [["Sr", "4e", 0, 0.1894, 0.25], ["Al", "8f", 0.1214, 0.4402, 0.7654], ["Al", "8f", 0.1686, 0.0867, 0.7941], ["O", "4e", 0, 0.4749, 0.25], ["O", "8f", 0.119, 0.0377, 0.045], ["O", "8f", 0.1249, 0.259, 0.6704], ["O", "8f", 0.1903, 0.445, 0.097]], "relaxed_in": "r²SCAN", "starting_structure": "a measured one from the Crystallography Open Database", "slab": {"atoms": 72, "thickness_A": 22.0, "surface_cell": {"a": 5.55, "b": 7.94, "gamma": 76.8}}}, "values": {"surface_energy_J_per_m2": 1.55, "ionisation_energy_eV": 6.0, "electron_affinity_eV": 1.52, "ionisation_energy_hse06_eV": 6.79, "electron_affinity_hse06_eV": 1.24, "gap_at_face_eV": 3.38, "filled_surface_states_above_valence_top_eV": 0.62, "empty_surface_states_below_conduction_bottom_eV": 0.48, "tensile_surface_stress_averaged_over_directions_N_per_m": 0.2, "outer_atoms_move_out_from_slab_middle_A": {"Al": -0.41, "O": 0.04}}, "ground_state": {"method": "r²SCAN", "program": "dft", "energy_above_hull_meV_per_atom": 12, "magnetic_order": "none"}, "run_times": {"this_property": ["The learned potential PET-OMat, first guess at the structure, which DFT may not use (24 atoms): 11 s on 4 vCPUs (Intel Xeon).", "The learned potential PET-OMat, screening and relaxations of candidate slabs, 3 runs (at most 128 atoms): from 2.5 min (1 face) to 26 min (15 faces) on 16 vCPUs (AMD EPYC), summing to 31 min.", "r²SCAN relaxation in a fixed cell, 6 runs (cell with vacuum): from 44 s (48 atoms, 9 k-points, 6 steps) to 5.0 min (72 atoms, 9 k-points, 9 steps) on 16 vCPUs, summing to 15 min.", "r²SCAN single point, 9 runs (cell with vacuum): from 13 s (48 atoms, 12 k-points) to 42 s (72 atoms, 12 k-points) on 16 vCPUs, summing to 3.9 min.", "r²SCAN single point, 3 runs (24 atoms): from 7 s (45 k-points) to 9 s (48 k-points) on 4 vCPUs (AMD EPYC), summing to 25 s.", "r²SCAN single point with band energies, 3 runs (72 atoms, cell with vacuum): from 84 s (9 k-points, bands at 20 k-points) to 1.9 min (12 k-points, bands at 29 k-points) on 16 vCPUs, summing to 5.2 min.", "r²SCAN single point with band energies, 2 runs (24 atoms, bands at 1 k-point): 7 s (24 k-points) and 8 s (36 k-points) on 4 vCPUs (AMD EPYC).", "HSE06 single point, 4 runs: from 45 s (24 atoms, 24 k-points) to 9.2 min (48 atoms, 4 k-points, cell with vacuum) on 16 vCPUs, summing to 25 min.", "Together these used 21 vCPU-hours.", "These runs were for 3 cuts of its faces together."]}}